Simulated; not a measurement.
{"formula": "Sr2Ag3Al4Si", "space_group": "P-4m2", "property": "Bader charges", "method": {"name": "r²SCAN, with Bader's analysis of the density", "program": "our DFT code", "known_error": "In our tests on over 100 crystals, our DFT code's and VASP's mean charges of an element differed by 0.01 e in the median, and by about 0.3 e at most, in perchlorates, where our DFT code's match a calculation with all the electrons."}, "notes": ["Sites are numbered by element in the order of the structure's list, and are given only where an element's atoms differ by 0.05 e or more.", "A Bader charge is not an oxidation state: in a salt it's usually smaller, and in an alloy it also counts how the atoms share the space.", "Our own script averages the atoms' charges, and gives any maximum of the density on a bond between two like atoms of a non-metal or metalloid to those atoms.", "Electrons between the atoms, as in an electride, count as an atom's unless the density has a maximum there."], "values": {"mean_charges_e": {"Sr": 1.37, "Ag": -1.63, "Al": 0.92, "Si": -1.53}, "charges_of_unlike_sites_e": {"Ag1": -1.14, "Ag2": -1.88, "Al1": 0.87, "Al2": 0.87, "Al3": 0.98}, "mean_basin_volumes_Å3": {"Sr": 19.2, "Ag": 29.6, "Al": 14.7, "Si": 28.7}}, "structure": {"cell": {"a": 4.365, "c": 11.263}, "sites": [["Sr", "2g", 0, 0.5, 0.2478], ["Ag", "1a", 0, 0, 0], ["Ag", "2g", 0, 0.5, 0.6361], ["Al", "1c", 0.5, 0.5, 0.5], ["Al", "1d", 0, 0, 0.5], ["Al", "2g", 0, 0.5, 0.8695], ["Si", "1b", 0.5, 0.5, 0]], "relaxed_in": "r²SCAN", "starting_structure": "a calculated one from the Alexandria database"}, "ground_state": {"method": "r²SCAN", "program": "our DFT code", "energy_above_hull_meV_per_atom": 88, "magnetic_order": "none"}, "run_times": {"this_property": ["Our DFT code, r²SCAN single point with Bader charges (10 atoms, 384 k-points): 29 s on 4 vCPUs (AMD EPYC)."]}}